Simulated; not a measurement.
{"formula": "Fr2LiCrF6", "space_group": "P-3m1", "property": "refractive index and optical absorption", "method": {"name": "r²SCAN+U by independent particles, moved to HSE06's gap, without excitons, local fields, phonons or spin–orbit coupling", "program": "dft", "known_error": "We have no test on magnets, and in our tests on 54 other crystals with direct gaps over 1.2 eV, it missed the refractive index measured below the gap by 3% on average."}, "notes": ["In a magnet one shift for all transitions is crude, and those within an ion's own shell, which colour many such crystals, are missing.", "The onsets share the error of HSE06's gap. In our tests on 44 magnetic insulators of 3d metals, HSE06 missed the measured gap, mostly an edge of absorption, by 0.7 eV on average, and was usually too wide.", "The remaining notes are on the crystal's structure and ground state.", "Nearly all the compounds of Fr from which the hull is built are copies of like elements' compounds, so a missing competing phase is likelier than usual.", "In our tests on five chlorides and bromides, the gap in r²SCAN with a U was up to 1.5 eV too narrow. We have tested no fluoride, whose gap may be several eV too narrow.", "r²SCAN+U can choose the wrong magnetic order, or give one to a crystal that really has none."], "caution": "Some of these results are doubtful; see the notes after them.", "structure": {"cell": {"a": 6.371, "c": 5.096}, "sites": [["Fr", "2d", "1/3", "2/3", 0.2302], ["Li", "1a", 0, 0, 0], ["Cr", "1b", 0, 0, 0.5], ["F", "6i", 0.1364, 0.8636, 0.7328]], "relaxed_in": "r²SCAN+U (U = 1 eV on Cr)", "starting_structure": "a guess, made by putting other elements into another crystal's structure, with its cell estimated from like compounds, by learned potentials and a fit to DFT's volumes"}, "values": {"refractive_index_at_long_wavelengths": 1.54, "electronic_permittivity": 2.36, "refractive_index_at_589_nm": 1.55, "refractive_index_at_589_nm_by_polarisation": {"across c": 1.54, "along c": 1.56}, "birefringence_at_long_wavelengths": 0.011, "birefringence_at_589_nm": 0.012, "abbe_number": 81, "onset_of_direct_absorption_at_1_per_μm_eV": 8.33, "onset_above_band_gap_eV": 2.34, "onset_of_direct_absorption_at_10_per_μm_eV": 8.49, "direct_absorption_at_589_nm_per_μm": 0, "efficiency_of_an_ideal_solar_cell_0.5_μm_thick_by_direct_absorption_percent": 0.0}, "ground_state": {"method": "r²SCAN+U", "program": "dft", "energy_above_hull_meV_per_atom": 0, "magnetic_order": "ferromagnetic", "kind_of_order_is_decided_in_this_method": false}, "notes_on_the_results": {"notes": ["Every transition is moved up by 1.74 eV, which makes the least direct gap 6.03 eV, as in HSE06. The band gap in HSE06 is 5.99 eV, and without phonons nothing is absorbed between the two.", "The transition across r²SCAN+U's least direct gap, at M, is forbidden or nearly so: its Kane energy 2|p|²/m is under 0.01 eV. The first transition at that point whose mean Kane energy is 1 eV or more lies 2.81 eV higher.", "Direct absorption that is under 1 per μm, but can still matter in a thick piece, begins at the least direct gap of 6.03 eV.", "Some polarisation reaches 1 per μm at 6.10 eV, but from 6.20 to 8.32 eV none does, and only at 8.39 eV do they all. By axis, it is first reached at 8.32 eV across c and 6.10 eV along c. In between, the strongest absorption falls back to 0.00 per μm, at 6.50 eV.", "Up to 13 eV, the mean ε₂, smoothed by 0.1 eV, has peaks of 1.1 at 8.7 eV, 2.8 at 9.8 eV, 1.9 at 11.0 eV and 2.2 at 12.6 eV.", "A weaker band lies below the main absorption, and the onset at 1 per μm may be either's.", "The remaining notes are on the crystal's structure and ground state.", "The magnetic order is undecided, since the lowest states are too close to rank with confidence.", "The gap depends on the order: in r²SCAN+U and on the same k-points, another state, with opposed spins and no net moment, has a gap that is 0.06 eV wider."]}, "run_times": {"this_property": ["HSE06 single point with band energies (10 atoms, 36 k-points, bands at 2 k-points, spin-polarised): 24 s on 16 vCPUs (Intel Xeon).", "r²SCAN+U single point with independent-particle optics, 2 runs (10 atoms, 288 k-points, spin-polarised): 39 s (1 k-point for the optics, 25 empty bands) and 12 min (42 empty bands, k·p interpolation between the k-points) on 4 vCPUs.", "Together these used 58 vCPU-minutes."]}}